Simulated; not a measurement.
{"formula": "CuCoIrS4", "space_group": "Imma", "property": "optical response and colour of a metal", "method": {"name": "r²SCAN", "program": "dft", "known_error": "In our tests on 21 metals, its reflectance near 633 nm missed the measured one by 4 percentage points in the median, but by 19 to 28 in copper, TiN and AuAl₂, and in an earlier test by 38 in VN."}, "notes": ["The spectrum is that of independent particles, without local fields or spin–orbit coupling. The free electrons' damping isn't calculated, but taken as 0.1 eV. The transitions between bands are smeared by 0.1 eV, and their lifetimes, which would smooth peaks and dips, are left out.", "A reflectance is a flat surface's at normal incidence, and the colour is that of its mirror reflection in daylight. They and ε are means over polarisations. The film is free-standing and has that mean ε, and the sunlight is AM1.5G. The sphere is far smaller than the wavelength, and a value for a range is a mean over photon energy. The dip is the lowest clear local minimum from 390 to 750 nm, and its place is only rough.", "The lowest plasmon is taken as the first energy at which ε₁ rises through zero with an ε₂ under 2, or under 5 if that zero is sharp. The strongest peak of energy loss can lie far higher. Over 8 eV ε₁ often grazes zero, so the plasmon can be many eV wide, and another zero could have counted. Its energy hasn't been tested against measurement."], "values": {"unscreened_plasma_energy_of_free_electrons_eV": 1.8, "least_unscreened_plasma_energy_over_polarisations_eV": 1.44, "polarisation_of_plasmon_and_onset": "along b", "lowest_plasmon_eV": 22.1, "interband_onset_eV": null, "reflectance_percent": {"450 nm": 33, "550 nm": 39, "633 nm": 38, "650 nm": 37}, "permittivity_at_633_nm": {"ε1": 11, "ε2": 11}, "dip_in_reflectance": {"wavelength_nm": 440, "reflectance_percent": 33}, "interband_ε2": {"0.5 eV": 29, "0.75 eV": 13, "1 eV": 5.9, "1.25 eV": 7.8, "1.5 eV": 9.0, "2 eV": 11, "3 eV": 9.0, "5 eV": 5.3}, "colour_CIELAB": {"L*": 69, "a*": -3, "b*": 6, "C*": 7}, "sunlight_absorbed_by_an_opaque_piece_percent": 62, "daylight_through_a_10_nm_film_percent": 35, "width_of_hyperbolic_range_eV": 0.0, "absorption_of_a_small_sphere_in_water_um2_per_um3": {"400 to 700 nm": 12, "700 to 1350 nm": 5.7}, "mean_interband_ε2_from_800_to_2500_nm": 11}, "structure": {"cell": {"a": 6.693, "b": 6.966, "c": 9.644}, "sites": [["Cu", "4e", 0, 0.25, 0.6294], ["Co", "4c", 0.25, 0.25, 0.25], ["Ir", "4a", 0, 0, 0], ["S", "8h", 0, 0.0264, 0.2438], ["S", "8i", 0.2343, 0.25, 0.0146]], "relaxed_in": "r²SCAN", "starting_structure": "a calculated one from the Alexandria database"}, "ground_state": {"method": "r²SCAN", "program": "dft", "energy_above_hull_meV_per_atom": 6, "magnetic_order": "none"}, "notes_on_the_results": {"notes": ["The free electrons' plasma energy is 1.80 eV (1.4 along a, 2.1 along b and 1.8 along c). The plasmon is given for light polarised along b, where the crystal conducts best. That polarisation's ε₁ first rises through zero at 0.89 eV, but with an ε₂ of 4.8 that is too damped to count as a plasmon. With such a loss a zero counts only if its width is under a fifth of its energy, and this one's width is 0.20 eV, which depends on the assumed damping. The lowest zero that is sharp, or has little loss, is the plasmon at 22.10 eV.", "Up to 8 eV, the mean ε₂ of the transitions between bands has local peaks of 12 at 2.2 eV, 12 at 3.4 eV and 7.0 at 5.8 eV. For light polarised along b, the ε₂ of the transitions between bands is already over 1 at 0.3 eV, the lowest energy that is looked at, so no onset is given. A clear window, in which it stays under 1 just above the plasmon, is looked for only where the plasmon lies under 5 eV.", "At 633 nm, by axis, ε is 13 + 14i along a, 8.5 + 7.3i along b and 11 + 12i along c. Depending on the polarisation, it reflects 43% along a, 32% along b and 40% along c, a contrast of 11 points.", "Between 0.5 and 5 eV, a small sphere of it in water absorbs with its most prominent peak at 4.64 eV, where its cross-section for each volume is 43 μm² per μm³ and ε is 0.87 + 8.1i for the polarisation that absorbs most. The sphere's plasmon needs ε₁ near −3.5 and a small ε₂.", "From 0.3 eV, the lowest energy that is looked at, to 0.62 eV, ε₁ is negative for one polarisation and positive for another, and that is the widest of several such stretches. But to count as hyperbolic it has to be larger in size than ε₂ in both, and no such range is 0.05 eV wide. Within that stretch it comes nearest at 0.30 eV, where ε is 8.4 + 52i along a, −59 + 67i along b and −25 + 49i along c."]}, "run_times": {"this_property": ["r²SCAN single point with independent-particle optics (14 atoms, 300 k-points, 150-point k-mesh for the optics, 166 bands, k·p interpolation between the k-points): 2.3 min on 4 vCPUs (AMD EPYC)."]}}